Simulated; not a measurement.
{"formula": "SrPbSiS4", "space_group": "P2_1/m", "property": "refractive index and optical absorption", "method": {"name": "r²SCAN with spin–orbit coupling, by independent particles, with the shift that would give HSE06's gap without the coupling, and without excitons, local fields or phonons", "program": "dft", "known_error": "In our tests it missed 15 measured gaps of compounds of Tl, Pb or Bi by 0.4 eV on average, mostly too low, and eight refractive indices were 4% too high."}, "notes": ["Each transition is smeared by 0.1 eV, which limits how well an onset is placed.", "The remaining notes are on the crystal's structure and ground state.", "The gap in r²SCAN+rVV10 is typically 20 to 30% too narrow, by our tests.", "With spin–orbit coupling a gap in r²SCAN+rVV10 is usually too narrow, so it needn't be nearer the real one than the gap without."], "values": {"refractive_index_at_long_wavelengths": 2.49, "electronic_permittivity": 6.19, "refractive_index_at_589_nm": 2.67, "refractive_index_at_589_nm_by_polarisation": {"at 4° from a": 2.58, "along b": 2.71, "nearly perpendicular to the ab plane": 2.72}, "birefringence_at_long_wavelengths": 0.112, "birefringence_at_589_nm": 0.148, "abbe_number": null, "onset_of_direct_absorption_at_1_per_μm_eV": 2.79, "onset_above_band_gap_eV": 0.14, "onset_of_direct_absorption_at_10_per_μm_eV": 3.22, "direct_absorption_at_589_nm_per_μm": 0, "efficiency_of_an_ideal_solar_cell_0.5_μm_thick_by_direct_absorption_percent": 7.0}, "structure": {"cell": {"a": 6.561, "b": 6.545, "c": 8.273, "beta": 108.36}, "sites": [["Sr", "2e", 0.2227, 0.25, 0.048], ["Pb", "2e", 0.2553, 0.25, 0.5662], ["Si", "2e", 0.7802, 0.25, 0.2084], ["S", "2e", 0.5834, 0.25, 0.3654], ["S", "2e", 0.6268, 0.25, 0.9424], ["S", "4f", 0.0012, 0.4994, 0.7289]], "relaxed_in": "r²SCAN+rVV10", "starting_structure": "a calculated one from the Alexandria database"}, "ground_state": {"method": "r²SCAN+rVV10", "program": "dft", "energy_above_hull_meV_per_atom": 14, "magnetic_order": "none"}, "notes_on_the_results": {"notes": ["Every transition is moved up by 0.50 eV, which without the coupling would make the least direct gap 3.09 eV, as in HSE06. The coupling narrows r²SCAN's least direct gap by 0.36 eV, to 2.23 eV, which the shift makes 2.73 eV. It narrows r²SCAN's band gap by 0.41 eV, and the same change turns the 3.06 eV in HSE06 into 2.65 eV.", "Some polarisation reaches 1 per μm at 2.73 eV, and at 2.96 eV all of them do, a spread of 0.23 eV. The first polarisation lies along b and the last at 3° from a, 90° apart.", "Up to 10 eV, the mean ε₂, smoothed by 0.1 eV, has a peak of 8.5 at 6.3 eV.", "The mean index rises by 0.1871 from 656 to 486 nm, for an Abbe number of 8.9, which doesn't count, since the crystal absorbs at or near those wavelengths.", "Sunlight (AM1.5G) offers 4.5 mA/cm² above the band gap of 2.65 eV, of which a film 500 nm thick on a mirror, with no reflection at its front, absorbs 3.3 by direct transitions. With only the radiative loss of a perfect absorber with that gap, a film's efficiency would be 7.0%.", "Without the coupling, by the same functional and shift, absorption would reach 1 per μm at 3.35 eV, which is 0.29 eV above its band gap of 3.06 eV; the spread between polarisations would be 0.32 eV; the index at 589 nm would be 2.58; the Abbe number would be 13.4; a film's efficiency would be 2.1%."]}, "run_times": {"this_property": ["r²SCAN single point, 2 runs (14 atoms): 12 s (30 k-points) and 19 s (120 k-points) on 4 vCPUs (Intel Xeon).", "r²SCAN single point with band energies (14 atoms, 30 k-points, bands at 75 k-points): 14 s on 16 vCPUs (Intel Xeon).", "r²SCAN single point with band energies, 2 runs (14 atoms, 30 k-points): 16 s (bands at 10 k-points) and 22 s (bands at 31 k-points) on 4 vCPUs (Intel Xeon).", "HSE06 single point with band energies (14 atoms, 30 k-points, bands at 8 k-points): 29 s on 16 vCPUs (Intel Xeon).", "r²SCAN+SOC single point with band energies (14 atoms, 30 k-points, with a search for the band edges over many further k-points): 16 s on 16 vCPUs (Intel Xeon).", "r²SCAN+SOC single point with independent-particle optics (14 atoms, 36 k-points, 972-point k-mesh for the optics, 250 bands): 14 min on 16 vCPUs (Intel Xeon).", "r²SCAN single point with independent-particle optics (14 atoms, 36 k-points, 972-point k-mesh for the optics, 125 bands): 68 s on 16 vCPUs (Intel Xeon).", "r²SCAN single point with independent-particle optics (14 atoms, 60 k-points, 30-point k-mesh for the optics, 125 bands, k·p interpolation between the k-points): 2.0 min on 4 vCPUs (Intel Xeon).", "Together these used 4.6 vCPU-hours."]}}